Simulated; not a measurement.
{"formula": "TaON", "space_group": "C2/m", "property": "point defect", "of": {"defect": "N vacancy", "site": ["N", "4i", 0.0543, 0, 0.863]}, "method": {"name": "DD-RSH-CAM supercell at one k-point, with the atoms held where r²SCAN left them after a search in PBEsol, and corrected for its size", "program": "VASP 6.6.1, with our DFT code for the band gap and the permittivities, and pydefect 0.10.1 for the correction", "known_error": "Seven anion vacancies' levels were 0.2 eV from measured ones on average."}, "notes": ["VASP then ran DD-RSH-CAM on three of the defect's structures and on the perfect cell, with the atoms held. Those are the states that were stable in r²SCAN or might become so, and the hybrid hasn't tested any other charge. The valence-band top is the perfect cell's highest level, moved by r²SCAN's step from its k-point to the true top, and the gap of 3.9 eV is DD-RSH-CAM's by our DFT code. These values leave out spin–orbit coupling, which hardly changes the ground state's gap. DD-RSH-CAM's share of exact exchange falls from 100% at short range to 15% at long range, which is the inverse of the crystal's electronic permittivity, and is half way between at 0.4 Å. Where a band edge is made of d levels whose shell isn't full, DD-RSH-CAM's gap can be far too wide: by 1 to 3 eV in the monoxides from MnO to NiO (Liu et al., 2020, J. Phys.: Condens. Matter 32, 015502). In our tests it is 0.7 eV too wide in TiO₂, whose shell is empty, and in LiCoO₂, whose cobalt has no moment, it is 6.5 eV where HSE06 gives 4.2.", "The remaining notes are on the crystal's structure and ground state.", "A real form can lie above another if it is made at high pressure or temperature. DFT can also misrank two forms, as r²SCAN puts rutile above anatase, and hcp Co above bcc.", "The gap in r²SCAN is typically 20 to 30% too narrow, by our tests."], "caution": "Some of these results are doubtful; see the notes after them.", "values": {"host_band_gap_eV": 3.86, "stable_charges": null, "transition_levels": [{"charges": "+3/+1", "above_valence_band_eV": 2.86, "below_conduction_band_eV": 1.01}, {"charges": "+1/0", "above_valence_band_eV": null, "below_conduction_band_eV": null}]}, "structure": {"cell": {"a": 13.063, "b": 3.857, "c": 6.722, "beta": 107.68}, "sites": [["Ta", "4i", 0.1023, 0, 0.2078], ["Ta", "4i", 0.1885, 0, 0.8049], ["O", "4i", 0.1403, 0, 0.5065], ["O", "4i", 0.3649, 0, 0.7892], ["N", "4i", 0.0543, 0, 0.863], ["N", "4i", 0.2586, 0, 0.1476]], "relaxed_in": "r²SCAN", "starting_structure": "a measured one from the Crystallography Open Database"}, "ground_state": {"method": "r²SCAN", "program": "our DFT code", "energy_above_hull_meV_per_atom": 42, "magnetic_order": "none"}, "notes_on_the_results": {"notes": ["Charges from +3 to +1 were calculated, in a supercell of 72 atoms whose images lie 9.7 Å apart. There, at one mean-value k-point, away from Γ, VASP relaxed seven defect structures with PBEsol, and then, with r²SCAN, the best at each charge that the defect held. A relaxation stops, often at its first step in the second functional, once it is predicted to gain under 4 meV more in the first or 8 meV in the second, and that gain is counted. One that runs out of steps may have up to 50 meV left. The size correction (after Kumagai and Oba) uses a static permittivity of 31 to 41 by axis. Of two sites it is on the one that is lowest at a charge of +3, by 0.47 eV in PBEsol. Its other charges were started only there, and on another site its levels may differ.", "The study in r²SCAN has these doubts. With the Fermi level at the valence-band top, O on N's site and a distant vacancy of O together cost 1.1 eV less, so there this vacancy may turn into such a pair. A separate search, for the crystal's doping limits, found this defect lower, with a formation energy at the valence-band top of −0.58 eV at a charge of +1, though perhaps on another site. So a stable charge or a level may be missing or wrong here. No charge more negative than +1 was calculated. The defect may rearrange again to take more carriers, so which of those are stable isn't known. The hybrid ran only on its structures, so a level beside a charge of 0 isn't settled here either.", "As the Fermi level rises through the gap, the defect's charge seems to go from +3 to +1, then 0. (+3/+1) lies 2.86 eV above the valence-band top and 1.01 eV below the conduction-band bottom. It takes more than one electron at once, but there the charge +2 lies 0.03 eV higher, so near that a negative U isn't shown. (+1/0) isn't settled: at a charge of 0, its electron might trap itself in so polar a crystal, and no distortion that would trap it was calculated. It isn't known whether the defect can turn negative.", "Counting from the valence-band top, the study from r²SCAN's energies, in HSE06's gap of 3.4 eV, has (+3/+1) at 2.41 eV; (+1/0) not settled. That puts (+3/+1) 0.96 eV below HSE06's conduction-band bottom. Not all of that study's levels are settled.", "At a charge of +3, its 3 nearest Ta (at first 1.91 to 2.21 Å away) move by 0.2 to 0.4 Å outwards. At a charge of +1, its 3 nearest Ta (at first 1.91 to 2.21 Å away) move about 0.05 Å outwards.", "At a charge of +3, DD-RSH-CAM leaves a force of 0.7 eV/Å, net of any in the perfect cell, on an atom, so that state might gain up to some tenths of an eV by relaxing.", "The remaining notes are on the crystal's structure and ground state.", "The crystal lies 42 meV per atom above another structure of this formula, a measured one (COD 1525454) in space group P2_1/c."]}, "run_times": {"this_property": ["Our DFT code, r²SCAN DFPT permittivity and Born charges with their ground state (12 atoms, 96 k-points, further k-points of its own for the field's response): 14 s on 16 vCPUs (AMD EPYC).", "Our DFT code, RPA@r²SCAN dielectric matrix at one q-point with its ground state (12 atoms, 4 k-points, 673 empty bands, 150 eV screening cutoff): 12 s on 16 vCPUs (AMD EPYC).", "Our DFT code, DD-RSH-CAM single point (12 atoms, 72 k-points): 47 s on 16 vCPUs (AMD EPYC).", "Our DFT code, DD-RSH-CAM's screened stand-in single point with band energies (12 atoms, 72 k-points, bands at 7 k-points): 1.8 min on 16 vCPUs (AMD EPYC).", "Our DFT code, r²SCAN single point (12 atoms, 72 k-points): 8 s on 4 vCPUs (AMD EPYC).", "Our DFT code, HSE06 single point with band energies (12 atoms, 72 k-points, bands at 7 k-points): 78 s on 16 vCPUs (AMD EPYC).", "Our DFT code, r²SCAN single point with band energies (12 atoms, 135 k-points, bands at 4 k-points): 10 s on 4 vCPUs (AMD EPYC).", "Our DFT code, r²SCAN DFPT Γ-point phonons, permittivity and Born charges with their ground state (12 atoms, 96 k-points, further k-points of its own for the field's response): 35 s on 16 vCPUs (AMD EPYC).", "pydefect, finite-size charge corrections, 13 runs: 2 to 3 s each on 4 vCPUs, summing to 30 s.", "Its runs, timed or not, include those on the perfect crystal, and the semilocal search for the defect's structures."]}}